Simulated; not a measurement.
{"formula": "Li8NpTe6", "space_group": "R-3", "property": "altermagnetism and spin splitting", "method": {"name": "r²SCAN+rVV10", "program": "dft", "known_error": "Its classing of a given order agreed with a second analysis for all 137 antiferromagnets in our tests, so it is as sure as the calculated order and structure."}, "notes": ["The values leave out spin–orbit coupling.", "The remaining notes are on the crystal's structure and ground state.", "A partly filled 5f shell has several states in r²SCAN, and a calculation can end in one that is up to 0.1 eV per atom above the lowest, with another gap and another ranking of the magnetic orders.", "The moments on neptunium are the spins alone, without the orbital moment, which opposes the spin and is usually as large or larger. The real moments on neptunium, and their order, may be quite different, or they may vanish.", "With moments on an open 5f shell, the gap in r²SCAN+rVV10 was typically one to two thirds of HSE06's in our tests, both without spin–orbit coupling, which may narrow them.", "With spin–orbit coupling a gap in r²SCAN+rVV10 is usually too narrow, so it needn't be nearer the real one than the gap without.", "r²SCAN+rVV10 can choose the wrong magnetic order, or give one to a crystal that really has none."], "caution": "The crystal's structure or ground state is in some doubt; see the notes after the results.", "structure": {"cell": {"a": 7.734, "c": 21.604}, "sites": [["Li", "6c", 0, 0, 0.3343], ["Li", "18f", 0.0043, 0.3277, 0.2096], ["Np", "3a", 0, 0, 0], ["Te", "18f", 0.0041, 0.3288, 0.0794]], "relaxed_in": "r²SCAN+rVV10", "starting_structure": "a calculated one from the Alexandria database"}, "values": {"is_altermagnet": false, "largest_spin_moment_within_a_sphere_μB": 3.27}, "ground_state": {"method": "r²SCAN+rVV10", "program": "dft", "energy_above_hull_meV_per_atom": 43, "magnetic_order": "antiferromagnetic"}, "notes_on_the_results": {"notes": ["In the calculated order, spins are opposed in 2/3 of the Np–Np pairs at 7.73 Å and in 2/3 at 8.47 Å. The real crystal's pattern can be another.", "It isn't an altermagnet, since a translation takes one spin's atoms to the other's, which makes the two spins' bands the same at every k-point. None of the orders that were searched is one.", "The remaining notes are on the crystal's structure and ground state.", "The ground state's band edges weren't searched for again with spin–orbit coupling, so its gap with that may be too wide."]}}